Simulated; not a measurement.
{"formula": "Ba2LaInS5", "space_group": "Cmc2_1", "property": "spontaneous polarisation and its reversal", "method": {"name": "r²SCAN+rVV10, by the Berry phase along a path from a relaxed non-polar structure, at 0 K", "program": "The DFT code, with our own scripts for that structure, the path, the branch and the barrier", "known_error": "In our tests on 22 ferroelectric phases, the polarisation at 0 K was typically 28% from the one measured at finite temperature and usually too high, by half or more in all five with barriers under 5 meV per atom. At worst it was 6.6 times the measured one in SrBi₂Ta₂O₉ and 3.5 times in Sn₂P₂S₆, or 1.9 and 2.3 times other published values, which we took up only after seeing those misses. No measurement tests the barrier or the field."}, "notes": ["The polarisation is the change from the reference, a non-polar structure halfway to the reversed crystal, on the one branch that the Berry phase follows over 6 points of a path from there to the crystal, which are interpolated and not relaxed. It is the charge that this route carries, and one that moves other atoms, or turns whole molecules, can give another size or the opposite sign.", "The reference was relaxed with its symmetry held, and is given with its own axes, origin and order of sites.", "The reference is the top of the path. Another route could be easier.", "References were sought only in the crystal's primitive cell. An antipolar order that needs a larger cell wasn't tried, and could lie far lower, even below the crystal.", "The remaining notes are on the crystal's structure and ground state.", "The gap in r²SCAN+rVV10 is typically 20 to 30% too narrow, by our tests."], "caution": "Some of these results are doubtful; see the notes after them.", "structure": {"cell": {"a": 4.232, "b": 18.173, "c": 12.894}, "sites": [["Ba", "4a", 0, 0.1118, 0], ["Ba", "4a", 0, 0.1312, 0.3706], ["La", "4a", 0, 0.2122, 0.6669], ["In", "4a", 0, 0.4569, 0.2416], ["S", "4a", 0, 0.0461, 0.6359], ["S", "4a", 0, 0.2882, 0.0197], ["S", "4a", 0, 0.3214, 0.3154], ["S", "4a", 0, 0.365, 0.6831], ["S", "4a", 0, 0.493, 0.9148]], "relaxed_in": "r²SCAN+rVV10", "starting_structure": "a calculated one from the Alexandria database"}, "values": {"spontaneous_polarisation_μC_per_cm2": 29.2, "switching_barrier_upper_bound_meV_per_atom": 71.6, "polar_well_depth_upper_bound_meV_per_atom": 71.6, "ideal_switching_field_upper_bound_MV_per_cm": 45.4, "its_components_along_the_axes_μC_per_cm2": {"c": 29.2}, "quanta_between_branches_μC_per_cm2": {"c": 41.7}, "shifts_along_the_polarisation_Å": {"Ba1": 0.66, "Ba2": -0.11, "La": 0.04, "In": 1.0, "S1": -0.36, "S2": 0.1, "S3": 0.0, "S4": 0.25, "S5": 0.01}, "reference_band_gap_eV": 0.46, "reference_energy_above_the_crystal_meV_per_atom": 71.6, "reference_structure": {"space_group": "Cmcm", "cell": {"a": 4.315, "b": 19.155, "c": 11.785}, "sites": [["Ba", "8f", 0, 0.3806, 0.0348], ["La", "4c", 0, 0.7276, 0.25], ["In", "4c", 0, 0.0071, 0.25], ["S", "4a", 0, 0, 0], ["S", "4c", 0, 0.5706, 0.25], ["S", "4c", 0, 0.8782, 0.25], ["S", "8f", 0, 0.2072, 0.0982]]}}, "ground_state": {"method": "r²SCAN+rVV10", "program": "dft", "energy_above_hull_meV_per_atom": 24, "magnetic_order": "none"}, "notes_on_the_results": {"notes": ["The shifts of the crystal's sites run from the reference to the crystal, and are measured from the mean of the S atoms. The largest shift in any direction is 1.20 Å, of In.", "The ideal field comes from the path's steepest slope of the energy against the polarisation, with the whole crystal turning over at once. That is 3.2 times the path's mean slope, against 1.5 in a simple double well. Much of it may therefore arise because the points between the ends aren't relaxed. Real crystals switch at far lower fields, by moving the walls between domains, if they don't break down first.", "The path has a gap at every point that was calculated.", "The search went on to far references, which take a large shear, or a shift of over 1.2 Å for some atom or 0.56 Å as a root mean square. Their paths' values are printed only for comparison, since a real crystal may well not switch by so long a route.", "A far one, in space group C2/c, lies 225 meV per atom above the crystal. Its unrelaxed path's barrier is 421 meV per atom, and it carries 54.2 μC/cm²."]}, "run_times": {"this_property": ["r²SCAN+rVV10 relaxation, 4 runs (18 atoms): from 11 s (40 k-points, 2 steps) to 19 s (20 k-points, 10 steps) on 16 vCPUs (AMD EPYC), summing to 61 s.", "r²SCAN+rVV10 single point, 2 runs (18 atoms, 80 k-points): 10 to 14 s each on 16 vCPUs (AMD EPYC).", "r²SCAN+rVV10 single point with band energies, 5 runs (18 atoms, 80 k-points): from 10 s (bands at 4 k-points) to 23 s (bands at 96 k-points) on 16 vCPUs (AMD EPYC), summing to 82 s.", "r²SCAN+rVV10 single point with Berry-phase polarisation, 17 runs (18 atoms): from 12 s (108 k-points) to 22 s (98 k-points) on 16 vCPUs, summing to 4.7 min.", "Together these used 2.0 vCPU-hours."]}}